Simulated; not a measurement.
{"material": "amorphous Hf₆₅Al₃₅ oxide", "nominal_atomic_percent": {"Al": 12.39, "Hf": 23.01, "O": 64.6}, "how_its_cells_were_made": "The learned potential PET-MAD-S 1.6 cooled 6 melts of about 98 atoms (starting temperature 3900 to 4500 K) at 86 to 99 K/ps, with its pressure corrected to DFT's, to 45% of their starting temperature, and then to 300 K in a few ps. VASP, in r²SCAN+rVV10 without spin, then relaxed each glass's atoms and volume at 0 K. Springs kept the hot anions from pairing. So fast a quench leaves more disorder than a real glass has, and the composition may really crystallise or unmix.", "cells": 6, "density": {"method": "The volume that VASP's r²SCAN+rVV10 gave after the learned potential's quench.", "known_error": "It was 4% from the measured density (root mean square) in 45 oxide glasses and dense films.", "g_per_cm3": 7.68}, "thermal_conductivity": {"method": "Calculated by the harmonic theory of Allen and Feldman, in r²SCAN+rVV10 without spin, by our plane-wave PAW DFT code. That relaxed each cell's atoms again at its volume, to 0.003 eV/Å, and found its force constants by perturbation theory, at 500 eV and Γ. They were interpolated to 4×4×4 wavevectors, with the long-ranged forces of the Born charges. A mode's diffusivity sums its couplings to the others by the heat flux, and we gave that sum's delta function a Gaussian's standard deviation of 1.3 to 1.4 meV, which is four spacings of the lower half of the modes. The modes have Bose–Einstein statistics, and the structure is frozen at every temperature. Anharmonicity, the long free paths of sound waves, any electrons' heat and a film's interfaces are left out.", "known_error": "It usually reads low, and it failed its check on films. For about 55 bulk oxide glasses at room temperature, it gave a median 0.8 of the measured value, and 0.65 to 1.1 for eight in ten. About a quarter of those were measured as diffusivities, which we multiplied by our own heat capacities. For 19 oxide and nitride films the median was 0.8 too, but that range was 0.5 to 1.6, and it predicted the changes between one laboratory's films no better than assuming none. In–Zn and In–Ga–Zn oxides read 0.45 to 0.75, and no oxide of Hf or Zr could be checked. Other temperatures are nearly unchecked, and the cold values can be much lower still, as Si₃N₄'s was at 100 K.", "numerical_tests": "In tests on three to fourteen oxide cells each, other k-points, a higher cutoff or HSE06 moved the value at 300 K by under 2%. Twice the atoms moved Al₂O₃'s by 2%, and SiO₂'s by −1 ± 8%. VASP's force constants, with our own sum, agreed within 3% in two cells.", "at_300_k_w_per_m_k": 0.825, "its_standard_error_over_the_cells": 0.02, "by_cell_at_300_k_w_per_m_k": {"1": 0.888, "2": 0.803, "3": 0.847, "4": 0.781, "5": 0.829, "6": 0.806}, "thermal_diffusivity_at_300_k_mm2_per_s": 0.327, "by_temperature_w_per_m_k": {"100 K": 0.365, "150 K": 0.524, "200 K": 0.653, "250 K": 0.752, "300 K": 0.825, "400 K": 0.92, "500 K": 0.975, "600 K": 1.01}}, "minimum_thermal_conductivity": {"method": "Cahill and Pohl's formula, for comparison, with the speeds of sound from Voigt's averages of VASP's r²SCAN+rVV10 elastic constants. For those a learned potential proposed how the ions follow a strain.", "known_error": "For about 75 oxides and nitrides, the value at 300 K was a median 1.0 times the measured one, and 0.7 to 1.6 for eight in ten. Such cells' Young's moduli average about a fifth under the measured ones, so the speeds are probably a tenth low.", "longitudinal_and_transverse_speeds_km_per_s": [5.14, 2.81], "at_300_k_w_per_m_k": 1.0, "at_high_temperature_w_per_m_k": 1.2}, "thermodynamics": {"method": "Our harmonic sums over the same r²SCAN+rVV10 modes of our DFT code, at constant volume.", "known_error": "They weren't checked against measurements. They leave out anharmonicity, expansion, the glass transition and the configurational entropy.", "heat_capacity_j_per_g_k": {"100 K": 0.126, "150 K": 0.194, "200 K": 0.251, "250 K": 0.295, "300 K": 0.328, "400 K": 0.372, "500 K": 0.398, "600 K": 0.413}, "vibrational_entropy_at_300_k_j_per_k_and_mole_of_atoms": 18.1, "zero_point_energy_mev_per_atom": 74.7}, "vibrations": {"method": "Our sums over the same harmonic r²SCAN+rVV10 modes and Allen–Feldman diffusivities of our DFT code, with the cells pooled. A participation ratio is 1 where all atoms share a mode's energy equally.", "known_error": "They weren't checked against measurements. In four cells of various glasses, VASP's wavenumbers agreed within about 5 cm⁻¹ (root mean square). So small a cell describes the lowest band poorly, and overstates a localised mode's participation ratio.", "columns": ["per cent of the modes", "their mean diffusivity in mm²/s", "per cent of the conductivity at 300 K", "their mean participation ratio at Γ", "per cent of the infrared intensity at Γ, by the Born charges of every cell"], "by_wavenumber_per_cm": {"0 to 50": [1.2, 0.919, 4.8, 0.11, 0.1], "50 to 100": [6.9, 0.456, 13.2, 0.19, 0.6], "100 to 150": [8.8, 0.361, 13.0, 0.22, 1.3], "150 to 200": [7.6, 0.31, 9.3, 0.31, 2.6], "200 to 250": [7.1, 0.282, 7.7, 0.37, 5.2], "250 to 300": [6.8, 0.289, 7.2, 0.38, 7.5], "300 to 350": [6.8, 0.301, 7.1, 0.39, 9.5], "350 to 400": [6.9, 0.299, 6.7, 0.38, 9.6], "400 to 450": [7.0, 0.295, 6.2, 0.36, 10.3], "450 to 500": [6.9, 0.314, 6.1, 0.36, 12.2], "500 to 550": [6.6, 0.305, 5.2, 0.35, 9.4], "550 to 600": [5.7, 0.288, 3.8, 0.32, 8.5], "600 to 650": [4.8, 0.293, 3.0, 0.29, 6.1], "650 to 700": [4.1, 0.286, 2.2, 0.3, 4.6], "700 to 750": [4.0, 0.272, 1.8, 0.27, 4.1], "750 to 800": [3.7, 0.265, 1.5, 0.22, 3.4], "800 to 850": [2.7, 0.213, 0.8, 0.14, 2.5], "850 to 900": [1.6, 0.181, 0.3, 0.1, 1.3], "900 to 950": [0.6, 0.079, 0.1, 0.04, 0.9], "950 to 1000": [0.2, 0.027, 0.0, 0.04, 0.2]}}, "dielectric_response": {"method": "Perturbation theory in r²SCAN+rVV10 by our DFT code, on a shifted 2×2×2 mesh, with the ions' part from the harmonic modes at Γ. One soft mode can dominate that part in a cell, so these are medians over every cell.", "known_error": "These weren't themselves checked against measurements. In 356 oxide cells both constants were a median 2% above those of a method in VASP, whose static constant erred by about 25% against measured oxides. That one was 1.6 to 1.8 times too high for five of nine films with much La or Zr, and only 0.4 to 0.6 of the four highest measured constants, those of Nb₂O₅, SrTa₂O₆, LaLuO₃ and a bismuth borate.", "electronic_dielectric_constant": 3.9, "static_dielectric_constant": 16.5, "mean_born_charges_e": {"Al": 2.98, "Hf": 4.86, "O": -2.31}}, "run_times": ["r²SCAN+rVV10 relaxation, perturbation theory with a field and Allen–Feldman sums in our DFT code, 6 runs (96 to 99 atoms): 610 to 713 s each on 16 vCPUs (AMD EPYC)."]}